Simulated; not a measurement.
{"step": "CHCC(O)CHCCC* → CHCC(O)CHC* + C2*", "face": "Ir(211)", "about": "Part of a network of reactions for the thermal atomic layer deposition of Ir on itself. The slab was cut from the crystal at rev-vdW-DF2's lattice (a = 3.859 Å), and is 8.5 Å thick, with its lowest 50% of atoms held. It has (111) terraces three atoms wide, between (100) steps. In rev-vdW-DF2's tests of this slab with Cl, CO and an adatom, a finer k-mesh than the energies' moved an energy of adsorption by up to 0.008 eV (0.4%), a wider cell (where the site was the same) by 0.009 eV (0.5%), and more held layers by 0.02 eV (1.2%), where the percentages are of those energies' mean size.", "method": "Plane-wave PAW DFT in our DFT code. rev-vdW-DF2 made the structures and vibrations, from starts that learned potentials proposed, and r²SCAN+rVV10, optB88-vdW and RPBE are single points on those structures. optB88-vdW is close kin to rev-vdW-DF2, so their agreement shows little, and RPBE has no dispersion, so it binds large fragments too weakly. A star marks what is adsorbed. Each fragment is alone in its cell on a clean face, where a film that grows is crowded and rough. Energies are electronic, with no zero-point energy unless they say so. The slab is Ir72, with its lowest 36 atoms held, in a cell of 1.09 nm² by 25 Å, with a dipole correction. Its k-mesh is 2×2 shifted for structures and 3×3 shifted for energies, which are extrapolated from a Gaussian smearing of 0.2 eV. Each energy had a search for lower electronic states. rev-vdW-DF2's also tested for a magnet, and the other methods have spin only where it found one. Wavenumbers are with the slab held still, so by the reduced mass the stretch of a bond to one of its atoms is too low, by up to about half where that atom is much the lighter. Reactants and products are each at their lowest found, and apart, from runs that aren't among those timed here. Atoms count as bonded within 1.22 times the sum of their covalent radii plus 0.1 Å, and hollows of different stacking aren't told apart.", "search": "The learned potential PET-MAD began 18 scans and 40 guesses with the bonds half made, and refined the lowest, which it also tried at 24 other places. Another learned potential climbed from 32 copies of the lowest tops. DFT tried 3 of the lowest paths, and a lower one may exist. Moves between sites and conformers are taken to be faster than the step. One calculator jumped between all these structures, which is the likely cause of any warning on its trajectory's energy.", "known_errors": ["Against 15 barriers of small molecules on Ru, Rh, Ir and NiAl, derived from measurements (three are those of functionals that match molecular beams, one of them RPBE), the mean absolute error was 0.41 eV (46% of the mean size) in rev-vdW-DF2, 0.50 (55%) in r²SCAN+rVV10, 0.35 (39%) in optB88-vdW and 0.16 (18%) in RPBE. On average rev-vdW-DF2 put the 7 from the gas 0.56 eV (77%) too low, the 5 splittings on the surface 0.29 eV (31%) too low and the 3 recombinations 0.28 eV (22%) too high. In rev-vdW-DF2, 29 differences between them of over 0.2 eV (0.87 on average) were 58% off, and 86% had the right sign. So rev-vdW-DF2 missed our pass mark (0.2 eV and 25%, with differences under 50% off and 85% right in sign). RPBE met it. Trends between faces are barely tested. No measured case had a halogen, a precursor or a large ligand, or was on Mo or a silicide.", "A random 162 steps were searched again on PET-MAD alone, about three times as hard and from another seed. In rev-vdW-DF2 its top was over 0.1 eV lower (about 14% of a typical barrier) in 24, and that much higher in 11. Only 10 of the lower ones were converged saddles that lead to the products, and those were at most 0.5 eV lower.", "As a test of the program alone, VASP made r²SCAN+rVV10 single points on the same structures for 1099 steps of smaller fragments without spin. Its barriers differed from our DFT code's by a mean 0.004 eV (0.6% of their mean size), and by at most 0.03."], "outcome": "The top is a saddle that was converged on DFT's forces, with a negative curvature along its mode. DFT relaxations from its two sides gave the structures before and after it. Those could stop at 0.05 eV/Å, so either may be a shelf and no true minimum.", "top_above_the_reactants_eV": {"rev-vdW-DF2": 1.14, "r²SCAN+rVV10": 1.05, "optB88-vdW": 1.2, "RPBE": 1.59, "range": "0.54 eV, 43% of their mean size (0.15 eV without RPBE)"}, "reaction_energy_eV": {"rev-vdW-DF2": -0.69, "r²SCAN+rVV10": -0.88, "optB88-vdW": -0.58, "RPBE": -0.43, "range": "0.45 eV, 70% of their mean size (0.30 eV without RPBE)", "signs": "agree"}, "rates": {"about": "By transition-state theory, at kT/h over the highest in free energy of the top and the two sides, with no tunnelling, diffusion or count of equivalent paths. Where two fragments meet, a constant is per site, and is to be multiplied by both coverages. The adsorbate's atoms vibrate harmonically on a rigid slab, with imaginary modes and those under 50 cm⁻¹ raised to that, which understates the entropy of what is loosely bound.", "°C": [200, 300, 400], "forward": {"rev-vdW-DF2_zero_point_change_to_the_top_eV": -0.1, "rev-vdW-DF2_prefactor_over_the_top_at_300_°C_per_s": "9.4e+12", "log10_rate_constant_per_s": {"rev-vdW-DF2": [1.7, 3.8, 5.2], "r²SCAN+rVV10": [2.7, 4.6, 5.9], "optB88-vdW": [1.2, 3.3, 4.8], "RPBE": [-3.1, -0.2, 1.8], "range": [5.8, 4.8, 4.1], "range_without_RPBE": [1.5, 1.3, 1.1]}}, "backward": {"rev-vdW-DF2_zero_point_change_to_the_top_eV": -0.04, "rev-vdW-DF2_prefactor_over_the_top_at_300_°C_per_s": "1.3e+13", "log10_rate_constant_per_s": {"rev-vdW-DF2": [-6.0, -2.6, -0.2], "r²SCAN+rVV10": [-7.0, -3.5, -1.0], "optB88-vdW": [-5.4, -2.2, 0.2], "RPBE": [-8.0, -4.3, -1.7], "range": [2.6, 2.1, 1.9], "range_without_RPBE": [1.6, 1.3, 1.2]}}}, "in_rev-vdW-DF2": {"apart": {"CHCC(O)CHCCC*": "C to 3 Ir; C to 2 Ir (×3); C to 1 Ir", "CHCC(O)CHC*": "C to 3 Ir; C to 1 Ir; C to 2 Ir (×2)", "C2*": "C to 2 Ir; C to 3 Ir"}, "along_the_path": {"before": {"eV_against_the_top_on_the_structures_mesh": -0.94, "parting_C2–C3_Å": 1.44, "bonded": "C to 3 Ir; C to 2 Ir (×3); C to 1 Ir"}, "top": {"eV_against_the_top_on_the_structures_mesh": 0.0, "parting_C2–C3_Å": 2.03, "bonded": "C to 3 Ir; C to 2 Ir (×3); C to 1 Ir"}, "after": {"eV_against_the_top_on_the_structures_mesh": -1.3, "parting_C2–C3_Å": 2.93, "bonded": "C to 3 Ir; C to 2 Ir (×4)"}}, "at_the_top": {"bonds_to_the_slab_Å": {"C1–Ir(s)": [1.99, 2.08, 2.1], "C2–Ir(s)": [2.02, 2.15], "C3–Ir(s)": [1.86], "C8–Ir(s)": [2.06, 2.15], "C9–Ir(s)": [2.1, 2.11]}, "own_bonds_Å": {"C1–C2": 1.41, "C3–C4": 1.33, "C4–C6": 1.49, "C6–O7": 1.23, "C6–C8": 1.52, "C8–C9": 1.46}, "bader_charge_e": -1.21, "bader_charges_e": {"C1": -0.38, "C2": -0.25, "C3": -0.25, "C4": 0.01, "C6": 0.97, "O7": -1.06, "C8": -0.23, "C9": -0.22}, "work_function_eV": {"clean": 5.53, "with_it": 5.59}, "d_band_centre_of_the_bonded_atoms_when_clean_eV": -2.08, "largest_move_of_a_slab_atom_Å": 0.16, "wavenumbers_cm-1": "466i 64 139 197 291 330 356 365 374 411 416 427 446 548 577 610 629 661 756 827 860 1030 1089 1149 1151 1166 1508 1615 2996 3081", "structure_Å": "C1 0.00 0.00 0.11; C2 -0.78 -0.93 0.83; C3 0.56 -2.30 1.49; C4 1.66 -1.98 2.17; H5 1.67 -1.20 2.94; C6 2.97 -2.64 1.91; O7 3.95 -2.40 2.61; C8 3.11 -3.61 0.75; C9 4.26 -4.52 0.72; H10 4.96 -4.51 1.57; Ir(s) -1.30 0.65 -1.39; Ir(s) 0.90 -1.16 -1.41; Ir(s) 1.21 1.43 -0.56; Ir(s) -0.53 -2.94 0.11; Ir(s) -2.64 -1.12 0.09; Ir(s) 2.99 -2.82 -1.25; Ir(s) 1.51 -4.67 0.00; Ir(s) 5.08 -4.55 -1.22; Ir(s) 3.61 -6.37 -0.01"}}, "run_times": ["a search for a fragment's poses with the learned potential PET-MAD (82 atoms): 1,207 s on 16 vCPUs (Intel Xeon).", "a search for a step's saddles with the learned potential PET-MAD (82 atoms): 556 s on 16 vCPUs (Intel Xeon).", "rev-vdW-DF2 search for a saddle and its ends in our DFT code, with the learned potential PET-MAD choosing the steps (82 atoms): 1,383 s on 16 vCPUs (Intel Xeon).", "rev-vdW-DF2 relaxation of a slab in our DFT code (72 atoms): 37 s on 16 vCPUs (AMD EPYC).", "rev-vdW-DF2 single point on a slab in our DFT code, with a search for lower electronic states, 3 runs (72 to 82 atoms): 23 to 975 s each on 16 vCPUs (AMD EPYC, Intel Xeon).", "r²SCAN+rVV10 single point on a slab in our DFT code, with a search for lower electronic states, 2 runs (72 to 82 atoms): 120 to 273 s each on 16 vCPUs (AMD EPYC, Intel Xeon).", "optB88-vdW single point on a slab in our DFT code, with a search for lower electronic states, 2 runs (72 to 82 atoms): 48 to 142 s each on 16 vCPUs (AMD EPYC).", "RPBE single point on a slab in our DFT code, with a search for lower electronic states, 2 runs (72 to 82 atoms): 37 to 46 s each on 16 vCPUs (AMD EPYC).", "searches for saddles and their ends with a learned potential, and not DFT (82 atoms): 32 s on one shared H100.", "rev-vdW-DF2 force constants of an adsorbate by finite differences in our DFT code, 2 runs (82 atoms): 762 to 1,089 s each on 16 vCPUs (AMD EPYC, Intel Xeon)."]}